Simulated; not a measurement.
{"formula": "La2Zr2O7", "space_group": "Fd-3m", "property": "point defect", "of": {"defect": "Zr vacancy"}, "method": {"name": "r²SCAN supercell at one k-point, searched from several starting structures in PBEsol, corrected for its size, and set against HSE06's band edges", "program": "VASP 6.6.1, with our DFT code for the band edges and the permittivity, and pydefect 0.10.1 for the correction", "known_error": "This sort of defect wasn't checked systematically, but donors' levels deeper than 0.1 eV were 0.4 eV from measured ones on average, and anion vacancies' 0.6 eV; formation energies were 0.5 eV off for Schottky and Frenkel pairs, nearly all in halides, and a like calculation of neutral oxygen vacancies was 0.8 eV off."}, "notes": ["The remaining notes are on the crystal's structure and ground state.", "The gap in r²SCAN is typically 20 to 30% too narrow, by our tests."], "caution": "Some of these results are doubtful; see the notes after them.", "values": {"host_band_gap_eV": 5.6, "stable_charges": null, "transition_levels": [{"charges": "+4/+3", "above_valence_band_eV": 0.94, "below_conduction_band_eV": 4.67}, {"charges": "+3/+1", "above_valence_band_eV": 1.28, "below_conduction_band_eV": 4.33}, {"charges": "+1/-1", "above_valence_band_eV": 1.76, "below_conduction_band_eV": 3.84}, {"charges": "-1/-2", "above_valence_band_eV": null, "below_conduction_band_eV": null}, {"charges": "-2/-4", "above_valence_band_eV": null, "below_conduction_band_eV": null}], "formation_energy_with_fermi_level_at_valence_band_top_eV": {"+4": 1.09, "+3": 2.02, "+2": 3.5, "+1": 4.58, "0": 6.39, "-1": 8.1, "-2": null, "-4": null}, "formation_energy_with_fermi_level_in_mid_gap_eV": null, "growth_for_these_energies": {"favours_the_defect": "most", "chemical_potentials_from_elements_at_0_K_eV": {"Zr": -9.5}, "in_equilibrium_with": ["O₂ gas at 1000 K and 1 bar", "solid La₂O₃ from the Materials Project"]}, "opposite_growth": {"chemical_potentials_from_elements_at_0_K_eV": {"Zr": -0.09}, "in_equilibrium_with": ["solid La₂O₃ from the Materials Project", "solid Zr₃O from the Materials Project"], "adds_to_formation_energy_eV": 9.4}, "unpaired_electrons": {"+4": 0, "+3": null, "+1": 1, "-1": 1, "-2": 0, "-4": null}}, "structure": {"origin_choice": 2, "cell": {"a": 10.814}, "sites": [["La", "16c", 0, 0, 0], ["Zr", "16d", 0.5, 0.5, 0.5], ["O", "8a", 0.125, 0.125, 0.125], ["O", "48f", 0.4184, 0.125, 0.125]], "relaxed_in": "r²SCAN", "starting_structure": "a measured one from the Crystallography Open Database"}, "ground_state": {"method": "r²SCAN", "program": "our DFT code", "energy_above_hull_meV_per_atom": 0, "magnetic_order": "none"}, "notes_on_the_results": {"notes": ["Charges from +4 to −4 were calculated, in a supercell of 88 atoms whose images lie 10.8 Å apart. There, at one mean-value k-point, away from Γ, VASP relaxed 71 defect structures with PBEsol, and then, with r²SCAN, the best at each charge that the defect held. A relaxation stops, often at its first step in the second functional, once it is predicted to gain under 4 meV more in the first or 8 meV in the second, and that gain is counted. One that runs out of steps may have up to 50 meV left. The size correction (after Kumagai and Oba) uses a static permittivity of 30.", "Aligned by the mean electrostatic potential, HSE06's valence-band top lies 0.73 eV below r²SCAN's, and its conduction-band bottom 0.32 eV above r²SCAN's, whose gap is 4.55 eV with the supercell's settings. Unless it is said below, a deep level stays put while those edges move, so its depth changes by that edge's shift.", "The level (+3/+1) takes more than one electron at once (negative U), and there the charge +2 lies 0.20 eV higher. The level (+1/−1) takes more than one electron at once, but there the charge 0 lies 0.05 eV higher, so near that a negative U isn't shown.", "At a charge of −4, its 6 nearest O (at first 2.11 Å away) move about 0.3 Å outwards. At a charge of −1, with one unpaired electron and 92% of the atoms' spin on two O, one O atom nearby moves 1.0 Å, and then has 1 O at 1.33 Å, while 2 other O atoms move 0.5 to 1.0 Å. At a charge of +1, with one unpaired electron and 90% of the atoms' spin on three O, one O atom nearby moves 2.0 Å, into the empty site, and then has 2 O at 1.36 Å. At a charge of +3, with one unpaired electron and 93% of the atoms' spin on two O, one O atom nearby moves 2.6 Å, into the empty site, and then has 1 O at 1.48 Å, while 2 other O atoms move 1.4 to 2.3 Å, and 5 atoms have between them formed 3 O–O bonds of 1.34 to 1.48 Å. At a charge of +4, one O atom nearby moves 2.3 Å, and then has 1 O at 1.33 Å, while 2 other O atoms move 1.3 to 1.6 Å, and 5 atoms have between them formed 3 O–O bonds of 1.31 to 1.45 Å.", "At a charge of 0 it or the atoms near it can rearrange, but the best such structure that was found misses being stable by 0.05 eV where it comes nearest: one O atom nearby moves 1.9 Å, into the empty site, and then has 2 O at 1.47 Å.", "The following capture's numbers are only for information, and aren't settled, since the energy of one of its two charges isn't. At a charge of −1 the defect can capture an electron from the conduction-band bottom, which frees 3.27 eV. The atoms then move, by 3.9 amu^½ Å in mass-weighted distance, and give 1.53 eV to phonons, so the emission peaks at 1.73 eV. Of that relaxation, 0.38 eV is the correction for the cell's size, mostly for the ions' polarisation beyond it. The motion and its forces are only those within the cell. By the forces that set off that motion, the phonons' mean energy is 87 meV, and so the Huang–Rhys factor is 18. That makes the band 0.86 eV wide at half its height in the cold, and 0.89 eV at 300 K. The two states' parabolas cross 0.49 eV up, which is the classical barrier to capture without light. Any error in HSE06's gap passes into these energies. This capture is at the level (−1/−2), 2.33 eV above the valence-band top and 3.27 eV below the conduction-band bottom. That isn't among the levels above, since the state at a charge of −2 misses being stable by 0.35 eV where it comes nearest. In that state, its 6 nearest O (at first 2.11 Å away) move by up to 0.4 Å outwards and 0.2 Å inwards, and two O have formed a bond of 1.46 Å.", "At a charge of 0 at least one starting structure didn't settle, or rearranged the whole cell, and is left out. At a charge of −2 or above, the vacancy's holes can bond the anions around it in many ways. So further starting structures brought those anions together, or moved one towards the empty site. The most promising new structures, if any, were also relaxed in r²SCAN, and count where it finds them clearly lower. A still lower one isn't ruled out. The spin isn't settled, since with three unpaired electrons the charge of +3 lies only about 0.14 eV higher than with one.", "Where this defect's charge is +4, +3, +2 or +1, an atom has left its site, or a carrier lies some way off, so the defect has no clear centre. The size correction's point charge is then put at whichever of several places, among the defect's parts, makes the correction largest. One point charge describes so extended a defect only roughly, so those energies and their levels are less sure.", "The closed shell at a charge of −2 came out unstable beside a stable open one, from whose structure it wasn't started. So a lower form or spin of it may have been missed, and its energy and levels aren't settled. With the Fermi level at the conduction-band bottom, La on Zr's site and a distant vacancy of La together cost 2.5 eV less, so there this vacancy may turn into such a pair.", "These numbers aren't settled, and are only for information. With the Fermi level at the valence-band top, the formation energy came out at 10.44 eV at a charge of −2. Counted from the valence-band top, the runs put the level (−1/−4) at 1.98 eV.", "O₂ is taken as no richer than at 1000 K and 1 bar, and all else is at 0 K. With the Fermi level near enough to the conduction-band bottom its energy is below zero, so it would form until it had pushed the Fermi level back.", "The size correction reaches 1.8 eV, so the energy at a charge of −4 is less sure. Each charge's spin was chosen at a k-point that splits degenerate levels, and in PBEsol unless another came close there, so a higher one may be the true one. Only the nearest neighbours are listed, so longer bonds may be left out. HSE06 often makes so wide a gap too narrow, by a few tenths of an eV or, in the widest, by over 2 eV, so levels may lie further from one edge or both than is given, and one just inside the true gap may be missed. The edges' error also passes into the formation energies of charged states, and of those with a shallow or localised carrier.", "Separate calculations, on this crystal or similar ones, suggest that, at a charge of −3 or −4, the vacancy may have a lower structure than this search found, in which an atom of another element has left its own site for the empty one. So the values that this is estimated to change most aren't given, and others may be off by some tenths of an eV. The other values and notes are for the structures that were found, which may persist behind a barrier that wasn't calculated.", "The remaining notes are on the crystal's structure and ground state.", "Learned potentials relaxed some other structures of this formula and put them higher, and DFT didn't calculate them, so one may still be lower."]}, "run_times": {"this_property": ["Our DFT code, r²SCAN single point (22 atoms, 3×3×3 k-mesh): 5 s on 4 vCPUs (AMD EPYC).", "Our DFT code, HSE06 single point (22 atoms, 16 k-points): 23 s on 16 vCPUs (AMD EPYC).", "Our DFT code, r²SCAN single point with band energies (22 atoms, 4×4×4 k-mesh, bands at 4 k-points): 12 s on 4 vCPUs (AMD EPYC).", "Our DFT code, r²SCAN DFPT Γ-point phonons, permittivity and Born charges with their ground state (22 atoms, 3×3×3 k-mesh, further k-points of its own for the field's response): 35 s on 16 vCPUs (AMD EPYC).", "pydefect, finite-size charge corrections, 79 runs: 2 to 4 s each on 4 vCPUs, summing to 3.4 min.", "Its runs, timed or not, include those on the perfect crystal, and any on an element, but not those behind its hull of competing phases."]}}